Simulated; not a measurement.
{"what": "the C 1s, Hf 4f, Al 2p and O 1s XPS lines at a defect", "defect": "C in place of O", "place": "in the electrode's outer plane at interface 1", "stack": "amorphous HfO₂ between Ti₃AlC(001) electrodes", "series": ["XPS lines: Impurities in place of O at interface 1, in a stack of amorphous HfO₂ between Ti₃AlC(001) electrodes, by the element", "XPS lines: C in place of O at the interface, for amorphous HfO₂ between electrodes, by the electrode"], "model": "The clean cell has 285 atoms and an area of 139 Å², with sides of 11.8 and 11.8 Å. It repeats the electrode and the oxide with no vacuum, so it's a shorted capacitor with two interfaces, whose outer planes of metal are 18.5 Å apart. The electrode is 5 atomic planes of cubic antiperovskite Ti₃AlC(001), ending in its planes of Ti and Al, as a stand-in for TiAlC. It has r²SCAN's lattice. The oxide has its exact formula, with no further oxygen for the electrode. So thin a glass lies partly in layers along the electrodes. The learned potential PET-MAD melted the oxide and cooled it over 19 ps to its bulk's density, with springs that kept the electrode whole and the layers from mixing. r²SCAN took the lowest of 3 such stacks, tried 14 local disturbances on it (none of the last round lowered it by over 0.06 eV), and relaxed its atoms and period. It is one model, and a real interface has many structures. A barrier comes from a straight line through the oxide's inner potentials, extended towards the metal, though in a glass they can bend. ", "method": "XPS binding energies by ΔSCF in VASP 6.6.1, with plane waves to 420 eV and PAW potentials, in the meta-GGA r²SCAN, the meta-GGA LAK and the GGA PBEsol, each self-consistent. A binding energy is the total energy with one core electron taken from one atom, less the ground state's, with the atoms held. The valence electrons relax about the hole. The hole is spherical and has no spin, and the other core electrons are frozen, so there are no multiplets, spin–orbit splittings, satellites or widths. The structures were relaxed beforehand in our DFT code's r²SCAN. The runs have the one k-point (¼, ¼, 0), 0.2 eV of Gaussian smearing and no spin. The electron goes to the Fermi level, so the cell stays neutral. The hole's periodic images are removed by this study's own model of a Gaussian charge between grounded plates, with the oxide's calculated optical permittivity. The metal's electrons screen the hole, partly on its own atom, whose gain is counted in the bands within about 1 eV of the Fermi level. Holes are made only in the metal and within about 5.5 Å of it, since in so small a cell a further one and its images can pull the oxide's conduction band down to the Fermi level. The defect has the lowest form that a search found near its site, from starts that were built by rule or proposed by learned potentials. It's named as it was built, and its bonds show what it became. Only a few of the added and near atoms have a hole. Most near ones were picked for a bond to an added atom or for the largest change of their potential in our DFT code, so they aren't typical. The Fermi level sets its charge. Its own images are removed by that model too, with the static permittivity and a charge that is fitted to the far atoms' levels. The PAW files are Al_GW, C, Hf_sv_GW, O and Ti_sv. Where mixing didn't settle, a run went on by direct minimisation, and any error from FEXCP is that first try's.", "known_errors": "Against measurements, this study's HSE06 values (r²SCAN's at metals) were off on average by 0.32 eV (28.4%) in 55 shifts of atoms at interfaces or defects (with the right sign in 50 of the 51 of 0.3 eV or more), 0.33 eV (12.1%) in 16 shifts between layers (with the right sign in 16 of the 16 of 0.3 eV or more) and 0.42 eV (42% of a typical shift of 1 eV) in 38 lines counted from another element's or from a metal's Fermi level. Our marks are 25% with nine right signs in ten for each of the first two groups, and 0.5 eV for the third. By those, the first misses. Without GeO₂'s values, whose miss led us to change Ge's PAW file, the first group was 0.29 eV (26.6%) off, and the first misses. 49 more measured values have no calculated one. A measured peak's assignment to a bonding is itself often inferred, and some were measured on another shell, as Ga's and Ge's 3d. Of the shifts in the first two groups, O's 12 were 0.50 eV (32.1%) off. As a test of the frozen core, HSE06's shifts between gas molecules were set against all-electron ΔSCF in PySCF: C 1s was, on average over 6 shifts, 0.09 eV (2%) off, mostly too large; Hf 4f was, on average over 3 shifts, 0.29 eV (21%) too large; Al 2p was, on average over 2 shifts, 0.15 eV (12%) off; O 1s was, on average over 15 shifts, 0.02 eV (1%) off. The oxide's binding energies include this model's interface dipole, and are probably too high: against 18 measurements, such stacks' barriers for electrons in our DFT code's HSE06 were 0.8 eV off on average (25%) with oxidised interfaces and 1.3 eV (42%) with stoichiometric ones, mostly too low. In r²SCAN, in two stacks on Ru, a 4 × 4 mesh of k-points lowered the metal's line by 0.12 to 0.13 eV, which can be most of a metal atom's shift, and six of the oxide's by up to 0.06 eV (6% of a shift of 1 eV). In four stacks, twice the area moved eight of the oxide's lines by −0.07 to +0.12 eV. It raised most those whose hole draws part of an electron into the oxide, as happens where the barrier is low. ", "notes": ["With the defect, C286 lies 2.1 Å from the site of O237, on which it was put; 5 bonds beyond the defect's own atoms have formed or broken, so the changes include a rearrangement of the stack.", "No value is given where the hole and its periodic images pull an empty level of the oxide down to the Fermi level, and so draw electrons from the metal, which sudden photoemission need not do. That is so in r²SCAN, LAK and PBEsol for Hf241 in the clean stack and Hf200 in the clean stack.", "A hole within 3.5 Å of the metal can take much of an electron from it. Its value is then that of this well-screened state, which lies up to about 1 eV under the poorly screened one, may hold only part of the line's intensity, and doesn't count in a mean line. That is so in r²SCAN, LAK and PBEsol for Hf143 in the clean stack, Hf137 in the clean stack and Hf137 with the defect.", "With spin, our DFT code's r²SCAN gives some of the clean stack's atoms moments of up to 0.6 μB, which these runs lack."], "conventions": "A shift is positive where the binding energy is higher, and counts from a layer's mean line in the clean stack: C 1s and Al 2p from that of the electrode and Hf 4f and O 1s from that of the amorphous HfO₂. A mean line is that of the layer's regular inner atoms, with their mean initial state and the mean screening of up to three of them. In the oxide they are those 3 to 5.5 Å from the metal, which screens them more than it would a thick film, and so unevenly that this zero is uncertain by a few tenths of an eV. A shift's initial-state part is that of the core's Kohn–Sham level in the ground state, and its final-state part is the rest, which comes from how the hole is screened. Each binding energy is calculated as a difference from the same line in a gas, and put on an absolute scale by the measured C 1s at 290.91 eV in CH₄ (as given in Huang, J. Chem. Theory Comput., 20, 7990, 2024), Al 2p at 79.33 eV in Al(C₅H₇O₂)₃ (as given in Schaaf, Lawrence Berkeley Laboratory preprint LBL-4176, 1975, on an old scale that is probably about 0.2 eV low) and O 1s at 539.9 eV in H₂O (as given in Huang, J. Chem. Theory Comput., 20, 7990, 2024). A shift uses no measured value. Bader charges are our DFT code's, in r²SCAN, without the hole. Atoms keep their numbers in the clean stack. A depth counts from the plane that divides two layers, which an interface's own atoms can lie on either side of. Added atoms follow the last. A change is an atom's binding energy with the defect, less its own in the clean stack. Places in Å count from the defect's centre, with z across the layers.", "mean_lines_of_the_clean_stack": [{"line": "Al 2p", "layer": "electrode", "inner_atoms": 8, "of_which_a_hole_counts_in_the_mean": 1, "shift_eV": "the zero", "Al 2p binding energy from the Fermi level, eV": {"r²SCAN": 72.15, "LAK": 72.19, "PBEsol": 72.46}, "standard_deviation_of_their_initial_state_shifts_in_PBEsol_eV": 0.05}, {"line": "C 1s", "layer": "electrode", "inner_atoms": 16, "of_which_a_hole_counts_in_the_mean": 1, "shift_eV": "the zero", "C 1s binding energy from the Fermi level, eV": {"r²SCAN": 282.1, "LAK": 282.11, "PBEsol": 282.45}, "standard_deviation_of_their_initial_state_shifts_in_PBEsol_eV": 0.03}, {"line": "Hf 4f", "layer": "amorphous HfO₂", "inner_atoms": 19, "of_which_a_hole_counts_in_the_mean": 0, "shift_eV": "the zero", "standard_deviation_of_their_initial_state_shifts_in_PBEsol_eV": 0.31}, {"line": "O 1s", "layer": "amorphous HfO₂", "inner_atoms": 40, "of_which_a_hole_counts_in_the_mean": 3, "shift_eV": "the zero", "O 1s binding energy from the Fermi level, eV": {"r²SCAN": 531.42, "LAK": 531.39, "PBEsol": 531.46}, "standard_deviation_of_their_initial_state_shifts_in_PBEsol_eV": 0.31, "part of the line that is screening by the other layers, in the continuum model, eV": -0.3}], "the_same_atoms_in_the_clean_stack": [{"atom": "Hf137", "place": "2.9 Å into the amorphous HfO₂ from the electrode's outer plane at interface 1", "bonds_angstrom": {"O218": 2.051, "O270": 2.057, "O208": 2.063, "O237": 2.137, "O179": 2.208, "O114": 2.21, "O201": 2.413}, "bader_charge": 2.7, "Hf 4f binding energy from the Fermi level, less that of gaseous HfF₄ from the vacuum, eV": {"r²SCAN": -8.19, "LAK": -8.02, "PBEsol": -8.24}, "its_gain_of_electrons_with_the_hole_in_r²SCAN": 0.52}, {"atom": "Al85", "place": "in the electrode's outer plane at interface 1", "bonds_angstrom": {"O237": 1.826, "Ti65": 2.757, "Ti63": 2.806, "Ti77": 2.835, "Ti68": 2.881, "Ti81": 3.083, "Ti84": 3.114, "Ti86": 3.123, "Ti88": 3.189}, "bader_charge": -0.21, "Al 2p shift, eV": {"r²SCAN": 0.71, "LAK": 0.68, "PBEsol": 0.67}, "parts_of_PBEsol's_shift_eV": {"initial_state": 0.59, "final_state": 0.08}, "Al 2p binding energy from the Fermi level, eV": {"r²SCAN": 72.86, "LAK": 72.87, "PBEsol": 73.13}}, {"atom": "O185", "place": "2.1 Å into the amorphous HfO₂ from the electrode's outer plane at interface 1", "bonds_angstrom": {"Ti84": 1.998, "Hf154": 2.08, "Hf228": 2.084}, "bond_angles_degrees": [112, 117, 129], "bader_charge": -1.39, "O 1s shift, eV": {"r²SCAN": -0.17, "LAK": -0.15, "PBEsol": -0.19}, "parts_of_PBEsol's_shift_eV": {"initial_state": 0.14, "final_state": -0.33}, "O 1s binding energy from the Fermi level, eV": {"r²SCAN": 531.26, "LAK": 531.24, "PBEsol": 531.28}, "its_gain_of_electrons_with_the_hole_in_r²SCAN": 0.0}], "with_the_defect": [{"place": "0.4 Å outside the electrode's outer plane at interface 1", "new_bonds_angstrom": {"Ti65–C286": 2.22, "Ti84–C286": 2.07, "Al85–C286": 2.17, "Ti86–C286": 2.13, "Al91–C286": 2.11, "Al94–O218": 2.04, "Hf133–O140": 2.27, "Hf154–C286": 2.3}, "broken_bonds_angstrom": {"Ti90–Al94": 3.28, "Al91–O140": 3.12, "Hf130–O248": 2.96}, "atoms_with_a_hole": [{"atom": "C286", "which": "added", "place": "0.4 Å outside the electrode's outer plane at interface 1", "bonds_angstrom": {"Ti84": 2.07, "Al91": 2.11, "Ti86": 2.126, "Al85": 2.166, "Ti65": 2.217, "Hf154": 2.301}, "bader_charge": -2.58, "C 1s shift, eV": {"r²SCAN": 0.53, "LAK": 0.48, "PBEsol": 0.51}, "parts_of_PBEsol's_shift_eV": {"initial_state": 0.56, "final_state": -0.05}, "C 1s binding energy from the Fermi level, eV": {"r²SCAN": 282.62, "LAK": 282.59, "PBEsol": 282.96}}, {"atom": "Hf137", "which": "4.0 Å from the defect's centre", "place": "2.8 Å into the amorphous HfO₂ from the electrode's outer plane at interface 1", "bonds_angstrom": {"O208": 2.031, "O270": 2.064, "O218": 2.106, "O114": 2.16, "O179": 2.177, "O201": 2.295, "Al85": 3.332}, "bader_charge": 2.49, "Hf 4f binding energy from the Fermi level, less that of gaseous HfF₄ from the vacuum, eV": {"r²SCAN": -8.72, "LAK": -8.58, "PBEsol": -8.67}, "its_gain_of_electrons_with_the_hole_in_r²SCAN": 0.56, "change_eV": {"r²SCAN": -0.54, "LAK": -0.56, "PBEsol": -0.43}, "parts_of_PBEsol's_change_eV": {"initial_state": -0.07, "final_state": -0.36}}, {"atom": "Al85", "which": "bonded to the added C", "place": "in the electrode's outer plane at interface 1", "bonds_angstrom": {"C286": 2.166, "Ti88": 2.905, "Ti68": 2.919, "Ti77": 2.922, "Ti63": 3.04, "Ti81": 3.055, "Hf137": 3.332}, "bader_charge": -0.35, "Al 2p shift, eV": {"r²SCAN": 0.45, "LAK": 0.41, "PBEsol": 0.48}, "parts_of_PBEsol's_shift_eV": {"initial_state": 0.57, "final_state": -0.09}, "Al 2p binding energy from the Fermi level, eV": {"r²SCAN": 72.6, "LAK": 72.6, "PBEsol": 72.94}, "change_eV": {"r²SCAN": -0.26, "LAK": -0.28, "PBEsol": -0.19}, "parts_of_PBEsol's_change_eV": {"initial_state": -0.01, "final_state": -0.18}}, {"atom": "O185", "which": "2.8 Å from the defect's centre", "place": "2.2 Å into the amorphous HfO₂ from the electrode's outer plane at interface 1", "bonds_angstrom": {"Ti84": 2.014, "Hf228": 2.023, "Hf154": 2.158}, "bond_angles_degrees": [99, 126, 129], "bader_charge": -1.37, "O 1s shift, eV": {"r²SCAN": -0.6, "LAK": -0.59, "PBEsol": -0.58}, "parts_of_PBEsol's_shift_eV": {"initial_state": -0.19, "final_state": -0.39}, "O 1s binding energy from the Fermi level, eV": {"r²SCAN": 530.83, "LAK": 530.8, "PBEsol": 530.89}, "its_gain_of_electrons_with_the_hole_in_r²SCAN": -0.01, "change_eV": {"r²SCAN": -0.43, "LAK": -0.44, "PBEsol": -0.39}, "parts_of_PBEsol's_change_eV": {"initial_state": -0.33, "final_state": -0.06}}], "near_atoms_angstrom": {"C286": [0.0, 0.0, 0.0], "Ti84": [1.35, 1.55, -0.21], "Al91": [-1.41, 1.46, -0.57], "Ti86": [-1.59, -1.39, -0.21], "Al85": [1.43, -1.61, -0.24], "Ti65": [0.14, -0.09, -2.21], "Hf154": [-0.13, 0.25, 2.28], "O140": [-2.16, -0.55, 1.7], "O185": [1.37, 1.73, 1.8], "C66": [-1.39, -1.47, -2.36], "C64": [1.55, 1.45, -2.34], "O218": [-1.56, -3.09, 1.17], "O208": [-0.53, -1.6, 3.3], "Ti63": [3.04, 0.01, -2.25], "Ti75": [-2.86, 0.01, -2.52], "Ti77": [0.07, -2.98, -2.44], "Ti72": [0.08, 2.92, -2.52], "Hf137": [0.17, -3.26, 2.36]}, "PBEsol's initial-state changes of the near atoms' lines, with no hole, eV": {"Ti84 2p": 0.04, "Al91 2p": -0.42, "Ti86 2p": -0.05, "Al85 2p": -0.01, "Ti65 2p": -0.02, "Hf154 4f": -0.02, "O140 1s": -0.22, "O185 1s": -0.33, "C66 1s": 0.05, "C64 1s": 0.06, "O218 1s": 0.44, "O208 1s": 0.25, "Ti63 2p": 0.02, "Ti75 2p": 0.03, "Ti77 2p": -0.07, "Ti72 2p": 0.0}}], "agreement_of_the_functionals_on_the_changes": {"margin": 0.1, "all methods": {"on_each_atom's_sign": {"agree": 3, "disagree": 0}, "on_each_pair's_order": {"agree": 2, "disagree": 0, "too_close_to_tell": 1}}, "LAK against r²SCAN": {"on_each_atom's_sign": {"agree": 3, "disagree": 0}, "on_each_pair's_order": {"agree": 3, "disagree": 0}, "mean_difference": -0.0167, "mean_absolute_difference_as_percent_of_the_mean_size": 4.1, "mean_absolute_difference_in_changes_between_atoms_as_percent_of_their_mean_size": 3.6}, "PBEsol against r²SCAN": {"on_each_atom's_sign": {"agree": 3, "disagree": 0}, "on_each_pair's_order": {"agree": 2, "disagree": 0, "too_close_to_tell": 1}, "mean_difference": 0.0733, "mean_absolute_difference_as_percent_of_the_mean_size": 17.9, "mean_absolute_difference_in_changes_between_atoms_as_percent_of_their_mean_size": 25.0}}, "median minutes for one hole on 32 CPUs, with each functional starting from the last one's orbitals": {"PBEsol": 24.3, "r²SCAN": 14.3, "LAK": 19.9}, "run_times": ["single points of the ground state in VASP, in PBEsol, then r²SCAN, then LAK, 2 runs (285 atoms): 3,075 to 4,732 s each on 32 vCPUs (AMD EPYC, Intel Xeon).", "single points with a core hole in VASP, in PBEsol, then r²SCAN, then LAK, 15 runs (285 atoms): 1,966 to 8,851 s each on 32 vCPUs (AMD EPYC, Intel Xeon)."]}